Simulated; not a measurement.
{"title": "Si₂H₆(g) → Si₂H₅* + H*, at the two atoms of one dimer (bare Si and bare Si) on Si(001)-2×1, with one Sn atom just under the site", "sort": "dissociative adsorption", "process": "epitaxy on Si from the vapour, or its doping, pretreatment or contamination", "equation": "Si₂H₆(g) → Si₂H₅* + H*", "surface": "Si(001)-2×1, with one Sn atom just under the site: rows of dimers, eight to a cell. It is clean. The site is the two atoms of one dimer (Si and Si), which are bare. In the equation, * marks a group on the surface.", "molecules": ["disilane"], "series": [{"series": "dissociative adsorption, as a guest atom changes (reaction: Si₂H₆(g) → Si₂H₅* + H*; crystal: Si; face: (001)-2×1; cover of the other sites: none; at the two atoms of one dimer (bare Si and bare Si))", "what_changes": "a guest atom", "here": "with one Sn atom just under the site"}, {"series": "dissociative adsorption, as the reaction changes (crystal: Si; face: (001)-2×1; cover of the other sites: none; a guest atom: with one Sn atom just under the site; at the two atoms of one dimer (bare Si and bare Si))", "what_changes": "the reaction", "here": "Si₂H₆(g) → Si₂H₅* + H*"}], "method": {"slab": "The slab has 7 atomic layers, and was built at the bulk's r²SCAN+rVV10 lattice constants. Its lowest two layers are held, as is the underside's ending of H. The top's reconstruction and cover were chosen, and weren't tested against others. For this record DFT relaxed all but the 64 held atoms of the slab's 144 (SnSi₁₁₁H₃₂), in a periodic cell of 15.37 by 15.37 Å at 90° (2.36 nm²) that is 27.5 Å high.", "dft": "Plane-wave PAW DFT in our DFT code, with a cutoff of 510 eV (around which the plane waves fade out), the single k-point (0.25, 0.25), Gaussian smearing of 0.02 eV and a dipole correction. Each gas is one molecule in a box, at the same cutoff. Structures were converged on r²SCAN+rVV10's own forces, to 0.03 eV/Å unless a doubt says otherwise, by our optimiser, in which a learned potential only chooses the next point. Each energy is then a single point with a search for lower electronic states, magnetic ones included. The values in HSE06-D3(BJ), rev-vdW-DF2 and RPBE are such single points on r²SCAN+rVV10's structures, and not those methods' own minima or saddles. RPBE has no dispersion term, so can put a state that dispersion binds, as it does a large adsorbed molecule, far too high.", "search": "Paths were searched with the potential PET-MAD (PET-MAD-S 1.6, learned from r²SCAN without spin), with D3(BJ) added. From 2 choices of reacting atoms it relaxed 224 poses with the bonds half made, tried to climb from 42 of them to saddles, and drove the bonds from 20 other starts, and found 9 paths, repeats included. Some of those tries were on this slab with its other bare atoms of group IV capped by H, since the potential can let them catch the fragments. A saddle from there was only a first guess on the bare slab. 2 of the lowest paths were then tried in DFT. The record gives one that runs downhill from the gas if there is one, and otherwise the lowest, preferring those without side reactions. Each saddle has a negative curvature in DFT, and was followed down on both sides. A lower path, or another reaction altogether, may exist. Any barrier between the gas and the path's start wasn't searched for in DFT.", "zero_point_terms": "They are harmonic, from the vibrations of 14 atoms at and around the reacting bonds, with all the others held. Each is for r²SCAN+rVV10's own states, and needn't suit a method whose value is between others.", "warnings": "The optimiser's points go through the program's interface for dynamics, which can warn of a trajectory's energy whenever the search jumps to an unrelated structure. A real change of electronic state at a given structure shows against its single point, and is then listed as a doubt."}, "known_errors": ["This sort of step missed our check against measurements. Against 3 measured activation energies of hydrides' and HCl's sticking on Si(001) and Ge(001), with zero-point terms added and the lowest of our mechanisms for each, r²SCAN+rVV10 was off by 0.33 eV on average (98% of their mean size), and too low in each. On the same structures the error was 0.26 eV (77%) in HSE06-D3(BJ), 0.21 eV (62%) in rev-vdW-DF2, 0.19 eV (57%) in RPBE. An apparent activation energy of sticking is only a rough measure of the saddle's energy from the gas.", "In 94 random steps of this kind, a second search with two to four times the tries found a path more than 0.1 eV lower, or one with no barrier, in 6, where barriers averaged 1.0 eV. Six slower ones hadn't ended, and neither search can find a mechanism that wasn't among its routes.", "On our structures, mostly of non-metals, VASP's single points repeated 133 of r²SCAN+rVV10's barriers to 0.008 eV on average (1% of their mean size), and 159 reaction energies to 0.012 eV (1%). A finer k-mesh moved such values by under 0.01 eV on average (under 1%), and by 0.17 eV at most.", "Energies are electronic ones, extrapolated to no smearing, with no zero-point, thermal or entropy terms and no spin–orbit coupling. They hold for this slab and coverage, and the slab's size wasn't varied for this case."], "doubts": ["Some of these results are doubtful; see the notes after them."], "reacting_bonds": {"site_and_mechanism": "Si₂H₅ goes to a surface Si atom and H to the other", "bonds_to_form": ["Si146–Si12", "H147–Si11"], "bonds_to_break": ["Si146–H147"]}, "outcome": "One saddle was found on the path.", "values": [{"quantity": "barrier", "definition": "The energy of the saddle less that of the adsorbed complex. The path itself starts 0.07 eV above the latter, and no barrier between those two was calculated.", "eV": {"r²SCAN+rVV10": 0.19, "HSE06-D3(BJ)": 0.28, "rev-vdW-DF2": 0.27, "RPBE": 0.08}, "agreement": "The slab's 3 methods with dispersion span 0.09 eV, or 47% of r²SCAN+rVV10's value.", "zero_point_term_to_add_eV": {"r²SCAN+rVV10": -0.01}}, {"quantity": "saddle's energy from the gas", "definition": "The energy of the saddle less that of the reactants apart. It's negative where the saddle lies below the gas's level.", "eV": {"r²SCAN+rVV10": -0.42, "HSE06-D3(BJ)": -0.53, "rev-vdW-DF2": -0.29, "RPBE": 0.26}, "agreement": "The slab's 3 methods with dispersion agree on the sign, and span 0.24 eV, or 57% of r²SCAN+rVV10's value. RPBE, without dispersion, has the opposite sign to r²SCAN+rVV10.", "zero_point_term_to_add_eV": {"r²SCAN+rVV10": 0.01}}, {"quantity": "reverse barrier", "definition": "The energy of the saddle less that of the path's end.", "eV": {"r²SCAN+rVV10": 2.02, "HSE06-D3(BJ)": 2.06, "rev-vdW-DF2": 1.92, "RPBE": 1.84}, "agreement": "The slab's 3 methods with dispersion span 0.14 eV, or 7% of r²SCAN+rVV10's value.", "zero_point_term_to_add_eV": {"r²SCAN+rVV10": -0.03}}, {"quantity": "largest rise", "definition": "Each method's own largest rise from one state to a later one, between the reactants and the products, among the states that it calculated. In r²SCAN+rVV10 it's from the adsorbed complex to the saddle.", "eV": {"r²SCAN+rVV10": 0.19, "HSE06-D3(BJ)": 0.28, "rev-vdW-DF2": 0.27, "RPBE": 0.26}, "agreement": "The slab's 3 methods with dispersion span 0.09 eV, or 47% of r²SCAN+rVV10's value.", "zero_point_term_to_add_eV": {"r²SCAN+rVV10": -0.01}}, {"quantity": "adsorption energy", "definition": "The energy of the adsorbed complex less that of the reactants apart. It's negative where the gas binds, before it reacts. Only places near the reacting sites were searched.", "eV": {"r²SCAN+rVV10": -0.61, "HSE06-D3(BJ)": -0.81, "rev-vdW-DF2": -0.56, "RPBE": 0.18}, "agreement": "The slab's 3 methods with dispersion agree on the sign, and span 0.25 eV, or 41% of r²SCAN+rVV10's value. RPBE, without dispersion, has the opposite sign to r²SCAN+rVV10.", "zero_point_term_to_add_eV": {"r²SCAN+rVV10": 0.02}}, {"quantity": "reaction energy", "definition": "The energy of the path's end less that of the reactants apart. It's negative where the step releases energy. The product is the minimum in which this path ends, and may not be the lowest.", "eV": {"r²SCAN+rVV10": -2.44, "HSE06-D3(BJ)": -2.59, "rev-vdW-DF2": -2.21, "RPBE": -1.58}, "agreement": "The slab's 3 methods with dispersion agree on the sign, and span 0.38 eV, or 16% of r²SCAN+rVV10's value. RPBE, without dispersion, has the same sign as r²SCAN+rVV10.", "zero_point_term_to_add_eV": {"r²SCAN+rVV10": 0.04}}, {"quantity": "reaction energy to the lowest product found", "definition": "The same equation's energy, to the lowest product of a separate search over sites and conformers, which a learned potential proposed and DFT relaxed. No path to that product was calculated. This case's series take this value. Its route or site, before it relaxed: Si₂H₅ goes to a surface Si atom and H to the other. In it Si11 is bonded to H147, Si27, Si12 and Sn23; Si12 is bonded to Si146, Si28, Si24 and Si11; Si146 is bonded to H149, H148, Si12 and Si145; H147 is bonded to Si11.", "eV": {"r²SCAN+rVV10": -2.56, "HSE06-D3(BJ)": -2.69, "rev-vdW-DF2": -2.3, "RPBE": -1.62}, "agreement": "The slab's 3 methods with dispersion agree on the sign, and span 0.39 eV, or 15% of r²SCAN+rVV10's value. RPBE, without dispersion, has the same sign as r²SCAN+rVV10."}], "rate_constants": {"about": "log₁₀ of rates in s⁻¹ over one saddle at one site, by harmonic transition-state theory. Each takes its method's energies, and r²SCAN+rVV10's quantum vibrations of the atoms that the zero-point terms cover, with those under 50 cm⁻¹ raised to that. The spread is that of the methods with dispersion. It isn't the whole error, since tunnelling, other paths, anharmonic motion and the other atoms' entropy are left out. None is given where a barrier is too low for the theory, or from a molecule that the method binds by under 3kT. They haven't been checked against measurements, and aren't rates of growth or etching.", "tables": [{"of": "From the gas over the saddle. It's for a free site and an ideal gas at 1 Torr, and holds while adsorbed molecules mostly desorb again. None is given where they would mostly fill the site.", "rates": [{"celsius": 400, "log10_per_second": {"r²SCAN+rVV10": 4.2, "HSE06-D3(BJ)": null, "rev-vdW-DF2": 3.3, "RPBE": -0.9}}, {"celsius": 600, "log10_per_second": {"r²SCAN+rVV10": 3.7, "HSE06-D3(BJ)": 4.3, "rev-vdW-DF2": 2.9, "RPBE": -0.3}, "spread_in_decades": 1.4}, {"celsius": 800, "log10_per_second": {"r²SCAN+rVV10": 3.4, "HSE06-D3(BJ)": 3.9, "rev-vdW-DF2": 2.8, "RPBE": 0.2}, "spread_in_decades": 1.1}, {"celsius": 1000, "log10_per_second": {"r²SCAN+rVV10": 3.2, "HSE06-D3(BJ)": 3.6, "rev-vdW-DF2": 2.7, "RPBE": 0.5}, "spread_in_decades": 0.9}]}, {"of": "From the adsorbed complex over the saddle. The molecule can desorb instead, so this doesn't rank gases by how readily they react.", "rates": [{"celsius": 400, "log10_per_second": {"r²SCAN+rVV10": 10.9, "HSE06-D3(BJ)": 10.3, "rev-vdW-DF2": 10.3, "RPBE": null}, "spread_in_decades": 0.6}, {"celsius": 600, "log10_per_second": {"r²SCAN+rVV10": 11.2, "HSE06-D3(BJ)": 10.7, "rev-vdW-DF2": 10.8, "RPBE": null}, "spread_in_decades": 0.5}, {"celsius": 800, "log10_per_second": {"r²SCAN+rVV10": 11.4, "HSE06-D3(BJ)": 11.0, "rev-vdW-DF2": 11.0, "RPBE": null}, "spread_in_decades": 0.4}, {"celsius": 1000, "log10_per_second": {"r²SCAN+rVV10": 11.6, "HSE06-D3(BJ)": 11.2, "rev-vdW-DF2": 11.2, "RPBE": null}, "spread_in_decades": 0.4}]}, {"of": "Backwards from the path's end over the saddle.", "rates": [{"celsius": 400, "log10_per_second": {"r²SCAN+rVV10": -2.5, "HSE06-D3(BJ)": -2.8, "rev-vdW-DF2": -1.8, "RPBE": -1.2}, "spread_in_decades": 1.0}, {"celsius": 600, "log10_per_second": {"r²SCAN+rVV10": 0.9, "HSE06-D3(BJ)": 0.7, "rev-vdW-DF2": 1.5, "RPBE": 2.0}, "spread_in_decades": 0.8}, {"celsius": 800, "log10_per_second": {"r²SCAN+rVV10": 3.1, "HSE06-D3(BJ)": 2.9, "rev-vdW-DF2": 3.5, "RPBE": 3.9}, "spread_in_decades": 0.6}, {"celsius": 1000, "log10_per_second": {"r²SCAN+rVV10": 4.6, "HSE06-D3(BJ)": 4.4, "rev-vdW-DF2": 5.0, "RPBE": 5.3}, "spread_in_decades": 0.6}]}]}, "notes": ["HSE06-D3(BJ)'s values are less sure, since the program warned of the surface before the step, the saddle, the path's end and the adsorbed complex (dispersion reference change)."], "states": {"about": "All of these are r²SCAN+rVV10's, unless a key names another method. An atom's number is its place in the cell, and a bonded neighbour is any atom within about 1.3 times the sum of the covalent radii, which at a saddle can be a mere contact. Energies count from the surface before the step, with any arriving gas far away. An imaginary wavenumber is from DFT's curvature along a direction that the optimiser's model gave, so its size is a lower limit. Stiff vibrations are the harmonic ones above 1300 cm⁻¹, of the atoms around the reacting bonds alone. Bader's charges are left out where their basins were doubtful, and on a slab with covalent bonds between like atoms, where their signs can mislead. Löwdin's are on another scale, and are too positive by the electrons that their orbitals miss, as their mean shows. A slab's gap and edges are those of the whole thin slab at its k-points, surface states and underside included, so they aren't the material's own. Those points omit Γ, so they can overstate even the slab's gap, and serve only to compare states. Where a molecule has no bound empty level, its LUMO is a state of its box. The dipole is the whole cell's, and is positive where its positive end is on top.", "in_order": [{"state": "the surface before the step", "is": "a minimum", "bonded_neighbours_Å": {"Si11": "Si27 2.33, Si12 2.33, Sn23 2.53", "Si12": "Si11 2.33, Si28 2.38, Si24 2.39"}, "loewdin_charges_e": {"Si11": 0.18, "Si12": -0.12, "mean of all atoms": 0.04}, "gap_eV": {"r²SCAN+rVV10": 0.62, "HSE06-D3(BJ)": 1.0}, "band_edges_from_the_vacuum_eV": {"r²SCAN+rVV10": {"highest_filled": -5.36, "lowest_empty": -4.73}, "HSE06-D3(BJ)": {"highest_filled": -5.52, "lowest_empty": -4.52}}, "dipole_e_Å": -0.32}, {"state": "the arriving gas", "is": "a molecule of Si₂H₆", "lengths_Å": {"Si146–H147": 1.48}, "stiff_vibrations_per_cm": [2209, 2214, 2215, 2216, 2224, 2225], "bonded_neighbours_Å": {"Si146": "H149 1.48, H148 1.48, H147 1.48, Si145 2.34", "H147": "Si146 1.48"}, "loewdin_charges_e": {"Si146": 0.4, "H147": -0.07, "mean of all atoms": 0.05}, "homo_lumo_gap_eV": {"r²SCAN+rVV10": 7.19, "HSE06-D3(BJ)": 7.45}}, {"state": "the adsorbed complex", "is": "a minimum off the path, the lowest that was found with the gas whole, which may lie at another site", "energy_eV": -0.61, "lengths_Å": {"Si146–H147": 1.56, "H147–Si11": 1.8, "Si146–Si11": 3.07}, "stiff_vibrations_per_cm": [1775, 2211, 2215, 2225, 2230, 2248], "bonded_neighbours_Å": {"Si11": "H147 1.80, Si27 2.34, Si12 2.39, Sn23 2.57", "Si146": "H148 1.48, H149 1.48, H147 1.56, Si145 2.34", "H147": "Si146 1.56, Si11 1.80"}, "loewdin_charges_e": {"Si11": 0.19, "Si146": 0.5, "H147": -0.08, "mean of all atoms": 0.04}, "gap_eV": {"r²SCAN+rVV10": 0.63, "HSE06-D3(BJ)": 1.01}, "dipole_e_Å": 0.03}, {"state": "the path's start", "is": "a minimum", "energy_eV": -0.54, "lengths_Å": {"Si146–Si12": 3.42, "H147–Si11": 1.74, "Si146–H147": 1.58}}, {"state": "the saddle", "is": "a saddle", "energy_eV": -0.42, "lengths_Å": {"Si146–Si12": 2.77, "H147–Si11": 1.59, "Si146–H147": 1.75}, "angles_deg": {"H147–Si146–Si12": 81, "Si146–H147–Si11": 114}, "imaginary_wavenumber_per_cm": 138, "stiff_vibrations_per_cm": [1739, 2104, 2185, 2189, 2193, 2225], "bonded_neighbours_Å": {"Si11": "H147 1.59, Si27 2.35, Si12 2.38, Si146 2.81, Sn23 2.57", "Si12": "Si28 2.36, Si24 2.37, Si11 2.38, Si146 2.77", "Si146": "H149 1.49, H148 1.50, H147 1.75, Si145 2.33, Si12 2.77, Si11 2.81", "H147": "Si11 1.59, Si146 1.75"}, "loewdin_charges_e": {"Si11": 0.16, "Si12": -0.16, "Si146": 0.47, "H147": -0.04, "mean of all atoms": 0.04}, "gap_eV": {"r²SCAN+rVV10": 0.63, "HSE06-D3(BJ)": 1.01}, "dipole_e_Å": -0.07}, {"state": "the path's end", "is": "a minimum", "energy_eV": -2.44, "lengths_Å": {"Si146–Si12": 2.34, "H147–Si11": 1.49, "Si146–H147": 4.08}, "stiff_vibrations_per_cm": [2163, 2165, 2181, 2185, 2202, 2218], "bonded_neighbours_Å": {"Si11": "H147 1.49, Si27 2.36, Si12 2.40, Sn23 2.57", "Si12": "Si146 2.34, Si28 2.35, Si24 2.37, Si11 2.40", "Si146": "H148 1.49, H149 1.49, Si145 2.34, Si12 2.34", "H147": "Si11 1.49"}, "loewdin_charges_e": {"Si11": 0.12, "Si12": 0.03, "Si146": 0.26, "H147": -0.04, "mean of all atoms": 0.04}, "gap_eV": {"r²SCAN+rVV10": 0.65, "HSE06-D3(BJ)": 1.04}, "dipole_e_Å": -0.16}]}, "structures": {"about": "Positions in Å of the reacting groups and the atoms that hold them, with the vacuum along +z. The slab is periodic in its plane, so two bonded atoms may be printed a cell apart. The minima and saddles are r²SCAN+rVV10's.", "the path's start": "Si11 8.69 7.82 14.86; Si12 11.04 7.73 15.29; Sn23 7.71 5.61 13.99; Si24 11.43 5.87 13.83; Si27 7.84 9.73 13.81; Si28 11.45 9.53 13.79; Si145 10.13 6.42 18.39; Si146 8.74 8.21 17.78; H147 7.98 7.86 16.44; H148 7.54 8.40 18.63; H149 9.40 9.51 17.56; H150 10.28 5.45 17.28; H151 11.43 6.97 18.82; H152 9.48 5.73 19.54", "the saddle": "Si11 8.60 7.82 14.91; Si12 10.97 7.71 15.16; Sn23 7.71 5.59 13.99; Si24 11.43 5.82 13.81; Si27 7.83 9.74 13.80; Si28 11.46 9.56 13.78; Si145 10.85 6.39 18.26; Si146 9.59 8.21 17.52; H147 8.22 7.93 16.45; H148 8.43 8.48 18.42; H149 10.27 9.53 17.39; H150 10.73 5.28 17.28; H151 12.25 6.88 18.31; H152 10.43 5.88 19.59", "the path's end": "Si11 8.46 7.85 15.17; Si12 10.85 7.73 15.03; Sn23 7.72 5.68 14.01; Si24 11.41 5.81 13.76; Si27 7.84 9.68 13.83; Si28 11.44 9.60 13.73; Si145 12.38 5.41 17.58; Si146 12.08 7.66 17.03; H147 8.04 7.99 16.59; H148 11.39 8.42 18.11; H149 13.41 8.29 16.78; H150 11.07 4.70 17.53; H151 13.26 4.80 16.54; H152 13.00 5.20 18.92"}, "notes_on_the_results": {"doubts": ["The program warned of the lowest product in HSE06-D3(BJ) (dispersion reference change)."]}, "run_times": ["relaxations with the learned potential PET-MAD and D3(BJ) (144 atoms): 39 s on 8 vCPUs (AMD EPYC).", "r²SCAN+rVV10 relaxation in our DFT code, with the learned potential PET-MAD choosing the steps, 11 runs (144 to 152 atoms): 70 to 186 s each on 16 vCPUs (AMD EPYC, Intel Xeon).", "r²SCAN+rVV10 single point in our DFT code, with a search for lower electronic states, 14 runs (144 to 152 atoms): 155 to 331 s each on 16 vCPUs (AMD EPYC).", "search for the step's paths with the learned potential PET-MAD and D3(BJ), 2 runs (152 to 166 atoms): 4,253 to 5,213 s each on 16 vCPUs (AMD EPYC).", "r²SCAN+rVV10 relaxation of a molecule in our DFT code, with the learned potential PET-MAD choosing the steps (8 atoms): 16 s on 8 vCPUs (AMD EPYC).", "r²SCAN+rVV10 single point of a molecule in our DFT code, with a search for lower electronic states (8 atoms): 25 s on 8 vCPUs (AMD EPYC).", "r²SCAN+rVV10 search for saddles and their ends in our DFT code, with the learned potential PET-MAD choosing the steps (152 atoms): 1,106 s on 16 vCPUs (AMD EPYC).", "search for the lowest product with the learned potential PET-MAD and D3(BJ) (152 atoms): 522 s on 16 vCPUs (AMD EPYC).", "rev-vdW-DF2 single point in our DFT code, with a search for lower electronic states, 2 runs (144 to 152 atoms): 152 to 193 s each on 16 vCPUs (AMD EPYC 9755, Intel Xeon).", "RPBE single point in our DFT code, with a search for lower electronic states, 2 runs (144 to 152 atoms): 81 to 122 s each on 16 vCPUs (AMD EPYC, AMD EPYC 9755).", "HSE06-D3(BJ) single point in our DFT code, with a search for lower electronic states (152 atoms): 32 s on one H100.", "rev-vdW-DF2 single point of a molecule in our DFT code, with a search for lower electronic states (8 atoms): 11 s on 8 vCPUs (AMD EPYC).", "RPBE single point of a molecule in our DFT code, with a search for lower electronic states (8 atoms): 6 s on 8 vCPUs (AMD EPYC).", "HSE06-D3(BJ) single point of a molecule in our DFT code, with a search for lower electronic states (8 atoms): 13 s on 8 vCPUs (AMD EPYC).", "HSE06-D3(BJ) single point in our DFT code, with a search for lower electronic states (144 atoms): 19 s on one H200.", "rev-vdW-DF2 single points on 3 structures in our DFT code, with a search for lower electronic states (152 atoms): 346 s on 16 vCPUs (Intel Xeon).", "RPBE single points on 3 structures in our DFT code, with a search for lower electronic states (152 atoms): 234 s on 16 vCPUs (AMD EPYC).", "HSE06-D3(BJ) single points on 3 structures in our DFT code, with a search for lower electronic states (152 atoms): 60 s on one H200.", "r²SCAN+rVV10 force constants by finite differences in our DFT code, 4 runs (144 to 152 atoms): 597 to 1,553 s each on 16 vCPUs (AMD EPYC).", "r²SCAN+rVV10 force constants by finite differences in our DFT code (8 atoms): 80 s on 8 vCPUs (AMD EPYC)."]}